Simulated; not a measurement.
{"formula": "DyAlO3", "space_group": "Pnma", "property": "Seebeck coefficient against doping and temperature", "of": {"carriers": "electrons"}, "method": {"name": "Boltzmann equation at a constant relaxation time, on r²SCAN's bands with spin–orbit coupling", "program": "VASP 6.6.1 and BoltzTraP2 26.3.1", "known_error": "In our only tests with gaps over 1 eV in r²SCAN, on three oxides and TiCoSb, whose gaps reach 2.2 eV, it fell short of all 14 measured coefficients, typically by a third."}, "notes": ["The bands are VASP's, with its own PAW files, since our DFT code can't give spin–orbit coupling with the PAW files that we made to hold 4f in the core. So their gap without the coupling can differ from the ground state's.", "BoltzTraP2 interpolated the bands from 115 k-points that symmetry leaves distinct, and misses further points near the edges by about 1 meV.", "Each mass is that of one parabolic band with as many electrons and the same conductivity or Seebeck coefficient.", "The values without an axis are for grains of all orientations side by side.", "While one sign of carrier conducts, the coefficient depends on how the relaxation time changes with energy, and not on its length. The second set of values has scattering in proportion to the density of states, which in doped crystals missed measurements by more, nearly always falling short, and sometimes had the wrong sign.", "Doping only moves the Fermi level in the static crystal's bands, which is crude at 10²¹ per cm³. Phonon drag and polarons are left out, and whether the crystal can be so doped or so heated isn't calculated.", "The remaining notes are on the crystal's structure and ground state.", "Dy is calculated as trivalent, with its 4f electrons held in the core, so their moment and levels are left out. Its PAW file is pslibrary's, regenerated with an added f projector that was set by agreement with VASP.", "The gap in r²SCAN is usually too narrow, but the 4f levels that are left out, above all Pr's and Tb's, can really lie inside a wide gap, and make the real one narrower still."], "caution": "Some of these results are doubtful; see the notes after them.", "values": {"net_doping_per_cm3": [1e+18, 1e+19, 1e+20, 1e+21], "seebeck_coefficient_microvolt_per_K": {"300 K": [-617, -419, -222, -58], "600 K": [-690, -492, -295, -118], "900 K": [-744, -546, -349, -167]}, "seebeck_coefficient_with_scattering_by_density_of_states_microvolt_per_K": {"300 K": [-598, -400, -206, -33], "600 K": [-657, -458, -260, -62], "900 K": [-691, -492, -294, -98]}, "seebeck_coefficient_by_axis_microvolt_per_K": {"a": {"300 K": [-608, -410, -213, -53], "600 K": [-684, -485, -289, -120], "900 K": [-748, -549, -353, -179]}, "b": {"300 K": [-624, -425, -229, -63], "600 K": [-694, -496, -299, -114], "900 K": [-737, -539, -341, -150]}, "c": {"300 K": [-641, -443, -245, -65], "600 K": [-706, -508, -310, -118], "900 K": [-746, -548, -350, -157]}}, "conductivity_over_relaxation_time_1e18_per_ohm_m_s": {"300 K": [0.015, 0.15, 1.6, 16], "600 K": [0.015, 0.15, 1.5, 14], "900 K": [0.014, 0.14, 1.4, 12]}, "conductivity_over_relaxation_time_by_axis_1e18_per_ohm_m_s": {"a": {"300 K": [0.027, 0.27, 2.7, 24], "600 K": [0.025, 0.25, 2.5, 22], "900 K": [0.022, 0.22, 2.2, 20]}, "b": {"300 K": [0.012, 0.12, 1.3, 14], "600 K": [0.013, 0.13, 1.3, 12], "900 K": [0.012, 0.12, 1.1, 10]}, "c": {"300 K": [0.0065, 0.065, 0.69, 9.1], "600 K": [0.0076, 0.076, 0.77, 8.0], "900 K": [0.0071, 0.071, 0.71, 6.6]}}, "fermi_level_above_the_conduction_band_bottom_eV": {"300 K": [-0.13, -0.07, 0.0, 0.15], "600 K": [-0.3, -0.18, -0.05, 0.12], "900 K": [-0.5, -0.32, -0.13, 0.08]}, "conductivity_mass_in_electron_masses": {"300 K": [1.8, 1.8, 1.8, 1.8], "600 K": [1.9, 1.9, 1.9, 2.0], "900 K": [2.1, 2.1, 2.1, 2.3]}, "seebeck_mass_in_electron_masses": {"300 K": [2.6, 2.6, 2.5, 2.0], "600 K": [2.3, 2.3, 2.3, 2.2], "900 K": [2.3, 2.3, 2.3, 2.4]}, "highest_power_factor_over_relaxation_time_1e10_W_per_m_K2_s": {"300 K": 8.6, "600 K": 20, "900 K": 34}, "doping_at_that_power_factor_per_cm3": {"300 K": 2e+20, "600 K": 6e+20, "900 K": 1e+21}, "seebeck_coefficient_at_that_power_factor_microvolt_per_K": {"300 K": -153, "600 K": -150, "900 K": -167}, "gap_of_these_bands_eV": 6.35}, "structure": {"cell": {"a": 5.319, "b": 7.371, "c": 5.171}, "sites": [["Dy", "4c", 0.0531, 0.25, 0.4874], ["Al", "4a", 0, 0, 0], ["O", "4c", 0.4786, 0.25, 0.5844], ["O", "8d", 0.207, 0.5446, 0.7069]], "relaxed_in": "r²SCAN", "starting_structure": "a calculated one from the Materials Project"}, "ground_state": {"method": "r²SCAN", "program": "our DFT code", "energy_above_hull_meV_per_atom": 0, "magnetic_order_without_4f_moments": "none"}, "notes_on_the_results": {"notes": ["The bands have a gap of 6.35 eV, against a gap of 6.42 eV without spin–orbit coupling. The 4f electrons of Dy are held in the core. That leaves out their moments, which would scatter the carriers, and their levels, which may lie in the gap and trap them.", "Within 0.3 eV of their bottom, the conduction bands have minima at Γ (one valley), at a point near k = (0.07, 0, 0.21) (2 valleys, 0.24 eV higher) and at the zone-boundary point k = (0, 0.5, 0.5) (one valley, 0.28 eV higher). Here k is in the reciprocal axes of the conventional cell. Valleys with a barrier of under 15 meV between them count as one.", "The highest power factor is sought among the dopings of 10¹⁷ to 10²¹ per cm³ that give the coefficient the carriers' own sign, and leave the Fermi level within 0.5 eV of the gap. At 900 K it is still rising at one of those limits.", "The remaining notes are on the crystal's structure and ground state.", "Learned potentials relaxed some other structures of this formula and put them higher, and DFT didn't calculate them, so one may still be lower."]}, "run_times": {"this_property": ["VASP, r²SCAN single point, 2 runs (20 atoms): 63 s (24 k-points, light settings) and 3.8 min (96 k-points) on 4 vCPUs (AMD EPYC).", "VASP, r²SCAN single point with band energies (20 atoms, 54 k-points, bands at 84 k-points): 3.4 min on 16 vCPUs (AMD EPYC).", "VASP, r²SCAN+SOC single point with band energies, 3 runs (20 atoms, 54 k-points): from 8.5 min (bands at 8 k-points) to 22 min (bands at 86 k-points) on 16 vCPUs (AMD EPYC), summing to 47 min.", "BoltzTraP2, band interpolation and Boltzmann transport (20 atoms, 21 bands, 115 irreducible k-points): 10 s on 4 vCPUs (AMD EPYC).", "BoltzTraP2, band interpolation and search for valleys (20 atoms, 21 bands, 115 irreducible k-points): 4 s on 4 vCPUs (AMD EPYC).", "Together these used 14 vCPU-hours."]}}